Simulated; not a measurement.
{"formula": "C16H20N6O8Zn", "space_group": "P-1", "property": "spin–orbit splittings at the band edges", "method": {"name": "r²SCAN with spin–orbit coupling", "program": "dft", "known_error": "In our tests on 11 semiconductors with no atom heavier than tellurium, r²SCAN's split-off energies were typically 5% under the measured ones (in Carrier and Wei, arXiv:cond-mat/0403409), while its gaps are usually too narrow, and its spin splittings have had only one test against measurement (Sakano et al., arXiv:1205.3005)."}, "notes": ["The bands, and so the gap, were made self-consistent with spin–orbit coupling, with no atom moved.", "The crystal has an inversion, which with time reversal keeps every level twofold, so no band's spins are split.", "Coordinates of k are in the reciprocal axes of the conventional cell.", "The remaining notes are on the crystal's structure and ground state.", "In a crystal of molecules, the gap in r²SCAN+rVV10 was typically 35 to 45% narrower than by G₀W₀ in our tests."], "values": {"r²SCAN_gap_without_the_coupling_eV": 2.28, "r²SCAN_gap_with_the_coupling_eV": 2.28, "valence_top_at": "zone-boundary point k = (0.5, 0.5, 0)", "conduction_bottom_at": "zone-boundary point k = (0.5, 0, 0)", "valence_spin_splitting_meV": 0, "valence_spin_splitting_coefficient_α_eV_Å": 0, "conduction_spin_splitting_meV": 0, "conduction_spin_splitting_coefficient_α_eV_Å": 0}, "structure": {"cell": {"a": 7.399, "b": 7.495, "c": 8.619, "alpha": 84.87, "beta": 72.45, "gamma": 69.47}, "sites": [["Zn", "1a", 0, 0, 0], ["C", "2i", 0.0621, 0.2422, 0.4399], ["C", "2i", 0.1059, 0.6549, 0.4416], ["C", "2i", 0.1376, 0.7126, 0.2788], ["C", "2i", 0.15, 0.0225, 0.6475], ["C", "2i", 0.1942, 0.0753, 0.4847], ["C", "2i", 0.2753, 0.8411, 0.6953], ["C", "2i", 0.3144, 0.5955, 0.1508], ["C", "2i", 0.3702, 0.9512, 0.3691], ["O", "2i", 0.1762, 0.4509, 0.7978], ["O", "2i", 0.224, 0.7886, 0.8442], ["O", "2i", 0.2189, 0.1317, 0.0017], ["O", "2i", 0.4244, 0.9881, 0.22], ["N", "2i", 0.0106, 0.872, 0.2358], ["N", "2i", 0.4339, 0.7295, 0.5872], ["N", "2i", 0.4743, 0.7902, 0.4305], ["H", "2i", 0.0898, 0.2884, 0.3147], ["H", "2i", 0.1651, 0.3725, 0.894], ["H", "2i", 0.1959, 0.5647, 0.8277], ["H", "2i", 0.217, 0.5285, 0.4705], ["H", "2i", 0.2701, 0.0935, 0.0972], ["H", "2i", 0.2653, 0.5114, 0.0849], ["H", "2i", 0.3793, 0.6852, 0.0616], ["H", "2i", 0.3447, 0.0865, 0.9105], ["H", "2i", 0.4013, 0.3046, 0.6494], ["H", "2i", 0.4267, 0.4968, 0.2041]], "relaxed_in": "r²SCAN+rVV10", "starting_structure": "a measured one from the Crystallography Open Database"}, "ground_state": {"method": "r²SCAN+rVV10", "program": "dft", "energy_above_hull_meV_per_atom": 169, "magnetic_order": "none"}, "notes_on_the_results": {"notes": ["Without the coupling, neither edge is a threefold level that lies clear of the other bands, so no split-off energy is given.", "The remaining notes are on the crystal's structure and ground state.", "Its volume ends 7% smaller than in the measured structure from which it began. The calculation leaves out thermal and zero-point expansion."]}, "run_times": {"this_property": ["r²SCAN single point, 2 runs (51 atoms): 7 s (3×3×3 k-mesh) and 10 s (100 k-points) on 16 vCPUs.", "r²SCAN single point with band energies, 3 runs (51 atoms, 3×3×3 k-mesh): from 5 s (bands at 15 k-points) to 41 s (bands at 115 k-points) on 16 vCPUs, summing to 59 s.", "r²SCAN+SOC single point with band energies (51 atoms, 3×3×3 k-mesh, with a search for the band edges over many further k-points): 22 s on 16 vCPUs (AMD EPYC).", "Together these used 26 vCPU-minutes."]}}